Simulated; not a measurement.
{"formula": "Cs3Tl2NpCl9", "space_group": "P-3m1", "property": "relaxed structure and formation energy", "method": {"name": "r²SCAN+U (U = 1 eV on Np)", "program": "dft", "known_error": "On 18 oxides and halides of Np and Pu in our tests, each left out of the fit of its elements' energies, it missed measured formation enthalpies by 0.04 eV per atom on average, but, partly against estimated enthalpies, it put some halides 0.05 to 0.27 too low."}, "notes": ["A learned potential took the relaxation's first steps, and DFT finished it. No distortion of lower symmetry was looked for, except any that an order of spins or orbitals brings, so the crystal may be unstable against one.", "The values with spin–orbit coupling rest on a further run, with no atom moved and the spins started along c. All the others leave it out.", "The hull is built from a list of measured and predicted phases of these elements, in the same method. Most of those were relaxed by a learned potential and then loosely by DFT, which in a few left the potential's cell as it was.", "The energies of the metals with a U, and of O₂, F₂ and Cl₂, each have a shift that is fitted to measured formation enthalpies.", "In our tests on halides, partly against estimated enthalpies, the method favoured trivalent Np too much, by up to 0.25 eV per atom, which bears on the energy above the hull.", "A label such as Cs1 counts that element's sites, in the structure's order.", "The formation energy is relative to bcc Cs, hcp Tl, Np's fitted energy and Cl₂'s fitted energy.", "Our list of phases has no other structure of this formula, so none was compared.", "The moments on neptunium are the spins alone, without the orbital moment, which opposes the spin and is usually as large or larger. The real moments on neptunium, and their order, may be quite different, or they may vanish.", "Neptunium has no stable isotope, so this crystal is radioactive.", "Its gap is called direct or indirect in the zone of the magnetic cell, which is twice as large as the crystal's primitive cell and folds its bands.", "The formation energy isn't corrected for spin–orbit coupling.", "In our tests on NpO₂ and PuO₂, the gap in r²SCAN+U was 0.9 to 1.4 eV too narrow (against the measured gaps in McCleskey et al., J. Appl. Phys. 113, 013515, 2013).", "r²SCAN+U can choose the wrong magnetic order, or give one to a crystal that really has none."], "caution": "Some of these results are doubtful; see the notes after them.", "values": {"formation_energy_eV_per_atom": -1.935, "energy_above_hull_meV_per_atom": 49, "band_gap_eV": 1.1, "gap_is_direct": false, "least_direct_gap_eV": 1.16, "density_g_per_cm3": 3.81, "volume_Å3_per_atom": 39.64, "magnetic_order": "antiferromagnetic", "kind_of_order_is_decided_in_this_method": true, "net_moment_μB_per_formula_unit": 0.0, "band_gap_with_spin_orbit_eV": 1.12, "dimensions_of_bonding": 3, "is_polar": false, "nearest_neighbours_Å": {"Np–Cl": 2.61, "Tl–Cl": 2.94, "Cs–Cl": 3.55}, "neighbours": {"Cs1": "12 Cl (6 at 4.05 and 6 at 4.14 Å) [CsCl₁₂ cuboctahedron]", "Cs2": "9 Cl (3 at 3.55 and 6 at 4.23 Å) [3 more Cl at 4.76 Å]", "Tl": "6 Cl (3 at 2.94 and 3 at 3.19 Å) [TlCl₆ octahedron]", "Np": "6 Cl at 2.61 Å [NpCl₆ octahedron]", "Cl1": "2 Tl at 2.94 Å (180° apart) and 4 Cs (2 at 3.55 and 2 at 4.14 Å)", "Cl2": "1 Np at 2.61 Å, 1 Tl at 3.19 Å and 3 Cs (1 at 4.05 and 2 at 4.23 Å)"}, "lowest_mixture_of_other_formulas": [{"formula": "Cs2NpCl6", "space_group": "P-3m1", "share_of_atoms": 0.6, "formation_energy_eV_per_atom": -2.292, "structure_is_by_analogy": true}, {"formula": "TlCl", "space_group": "Cmcm", "share_of_atoms": 0.267, "formation_energy_eV_per_atom": -1.166, "structure_is_from": "the Materials Project"}, {"formula": "CsCl", "space_group": "Pm-3m", "share_of_atoms": 0.133, "formation_energy_eV_per_atom": -2.236, "structure_is_from": "the Materials Project"}], "energy_above_that_mixture_meV_per_atom": 49}, "structure": {"cell": {"a": 8.275, "c": 10.026}, "sites": [["Cs", "1a", 0, 0, 0], ["Cs", "2d", "1/3", "2/3", 0.2618], ["Tl", "2d", "1/3", "2/3", 0.8283], ["Np", "1b", 0, 0, 0.5], ["Cl", "3e", 0.5, 0, 0], ["Cl", "6i", 0.1465, 0.8535, 0.6547]], "relaxed_in": "r²SCAN+U (U = 1 eV on Np)", "before_relaxation": {"source": "a calculated one from the Alexandria database", "space_group": "P-3m1", "cell": {"a": 8.355, "c": 10.155}, "sites": [["Cs", "1a", 0, 0, 0], ["Cs", "2d", "1/3", "2/3", 0.2587], ["Tl", "2d", "1/3", "2/3", 0.828], ["Np", "1b", 0, 0, 0.5], ["Cl", "3e", 0.5, 0, 0], ["Cl", "6i", 0.1456, 0.8544, 0.6523]]}}, "notes_on_the_results": {"notes": ["Through its 6 Cl, Tl shares corners with 3 Tl (Tl–Cl–Tl 180°) and 3 Np. Through its 6 Cl, Np shares corners with 6 Tl. That count leaves out Cs.", "The spins lie 8.3 Å or more apart and hardly couple, so they would be paramagnetic at all but the lowest temperatures.", "Occupations of the f shells' natural orbitals, out of 1 for each spin, with U = 1 eV on Np: Np, majority 1.00 × 3, 0.16 × 2, 0.15, 0.00 and minority 0.10 × 2, 0.09, 0.03 × 3, 0.00. These 5f orbitals are found without spin–orbit coupling, which would mix them, so the real states are combinations of them.", "The electrons with a U may settle in several states, and this is the lowest that a search found in this cell."]}, "run_times": {"relaxation_and_ground_state": ["The learned potential PET-OMat, first guess at the structure, which DFT may not use (15 atoms): 8 s on 4 vCPUs (Intel Xeon).", "r²SCAN+U single point, 7 runs: from 24 s (15 atoms, 18 k-points, light settings) to 83 s (30 atoms, 9 k-points, spin-polarised, light settings) on 4 vCPUs (Intel Xeon), summing to 5.8 min.", "r²SCAN+U single point, 4 runs (30 atoms, spin-polarised, light settings): from 16 s (8 k-points) to 34 s (18 k-points) on 16 vCPUs, summing to 1.7 min.", "r²SCAN+U search for the lowest filling of the orbitals, 2 runs (spin-polarised, light settings): 34 s (30 atoms, 4 k-points) and 92 s (15 atoms, 9 k-points) on 4 vCPUs (Intel Xeon).", "r²SCAN+U relaxation, 4 runs (spin-polarised): from 46 s (15 atoms, 100 k-points, 2 steps) to 3.4 min (30 atoms, 72 k-points, 2 steps) on 16 vCPUs (Intel Xeon), summing to 6.5 min.", "r²SCAN+U single point with band energies, 3 runs (30 atoms, spin-polarised): from 49 s (8 k-points, bands at 13 k-points) to 2.0 min (72 k-points, bands at 32 k-points) on 16 vCPUs, summing to 4.1 min.", "r²SCAN+U+SOC single point with band energies (30 atoms, 8 k-points, bands at 13 k-points): 5.9 min on 32 vCPUs (Intel Xeon).", "Together these used 7.0 vCPU-hours."]}}